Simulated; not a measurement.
{"formula": "DyPSe3S", "space_group": "P-1", "property": "point defect", "of": {"defect": "interstitial Dy"}, "method": {"name": "r²SCAN+rVV10 supercell at one k-point, searched from several starting structures in PBEsol, corrected for its size, and set against HSE06's band edges, with the 4f electrons of Dy held in the core, as many as Dy³⁺ has", "program": "VASP 6.6.1, with our DFT code for the band edges and the permittivity, and pydefect 0.10.1 for the correction", "known_error": "This sort of defect wasn't checked systematically, but donors' levels deeper than 0.1 eV were 0.4 eV from measured ones on average, and anion vacancies' 0.6 eV; any level at which the 4f shell of Dy gains or loses an electron is missing, and so is any charge that needs one; formation energies were 0.5 eV off for Schottky and Frenkel pairs, nearly all in halides, and a like calculation of neutral oxygen vacancies was 0.8 eV off."}, "notes": ["Charges from +3 to −3 were calculated, in a supercell of 48 atoms whose images lie 11.0 Å apart. There, at one mean-value k-point, away from Γ, VASP relaxed 19 defect structures with PBEsol, and then, with r²SCAN+rVV10, the best at each charge that the defect held. A relaxation stops, often at its first step in the second functional, once it is predicted to gain under 4 meV more in the first or 8 meV in the second, and that gain is counted. One that runs out of steps may have up to 50 meV left. The size correction (after Kumagai and Oba) uses a static permittivity of 5.5 to 10.9 by axis.", "The remaining notes are on the crystal's structure and ground state.", "Dy is calculated as trivalent, with its 4f electrons held in the core, so their moment and levels are left out. Its PAW file is pslibrary's, regenerated with an added f projector that was set by agreement with VASP.", "The gap in r²SCAN+rVV10 is typically 20 to 30% too narrow, by our tests."], "caution": "Some of these results are doubtful; see the notes after them.", "structure": {"cell": {"a": 6.641, "b": 6.8, "c": 7.163, "alpha": 84.93, "beta": 88.43, "gamma": 80.18}, "sites": [["Dy", "2i", 0.2116, 0.1968, 0.0656], ["P", "2i", 0.3076, 0.7705, 0.7989], ["Se", "2i", 0.0737, 0.0423, 0.7344], ["Se", "2i", 0.1222, 0.5321, 0.7683], ["Se", "2i", 0.4267, 0.2612, 0.3841], ["S", "2i", 0.3951, 0.7777, 0.073]], "relaxed_in": "r²SCAN+rVV10", "starting_structure": "a calculated one from the Open Quantum Materials Database"}, "values": {"host_band_gap_eV": 2.12, "stable_charges": [3, 1, 0], "further_charges_may_be_stable": true, "transition_levels": [{"charges": "+3/+1", "above_valence_band_eV": 0.62, "below_conduction_band_eV": 1.5}, {"charges": "+1/0", "above_valence_band_eV": 1.8, "below_conduction_band_eV": 0.33, "kind": "probably a shallow donor"}], "formation_energy_with_fermi_level_at_valence_band_top_eV": {"+3": 0.21, "+2": 0.86, "+1": 1.46, "0": 3.26}, "formation_energy_with_fermi_level_in_mid_gap_eV": 2.52, "growth_for_these_energies": {"favours_the_defect": "most", "chemical_potentials_from_elements_at_0_K_eV": {"Dy": -5.33}, "in_equilibrium_with": ["the phases into which the crystal would decompose, in its place", "solid DyPSe₄ from OQMD", "solid Dy₈Se₁₅ (structure by analogy)", "solid PSe from the Materials Project"]}, "opposite_growth": {"chemical_potentials_from_elements_at_0_K_eV": {"Dy": -5.74}, "in_equilibrium_with": ["the phases into which the crystal would decompose, in its place", "elemental Se", "solid DyPSe₄ from OQMD", "solid P₂Se₇ (structure by analogy)"], "adds_to_formation_energy_eV": 0.41}, "unpaired_electrons_outside_4f_shells": {"+3": 0, "+1": 0, "0": 1}, "capture_of_a_carrier": {"charge_before": 3, "captures": "electron", "zero_phonon_line_eV": 1.47, "relaxation_energy_eV": 0.29, "mean_phonon_energy_meV": 18, "huang_rhys_factor": 16.6, "classical_barrier_to_nonradiative_capture_eV": 1.19, "emission_peak_if_radiative_eV": 1.18, "emission_width_at_300_K_eV": 0.3}}, "ground_state": {"method": "r²SCAN+rVV10", "program": "our DFT code", "energy_above_hull_meV_per_atom": 12, "magnetic_order_without_4f_moments": "none"}, "notes_on_the_results": {"notes": ["Aligned by the mean electrostatic potential, HSE06's valence-band top lies 0.29 eV below r²SCAN+rVV10's, and its conduction-band bottom 0.27 eV above r²SCAN+rVV10's, whose gap is 1.57 eV with the supercell's settings. The 4f electrons of Dy are held in the core, so any band edge, level or trapping that they would bring is left out. Unless it is said below, a deep level stays put while those edges move, so its depth changes by that edge's shift.", "The level (+3/+1) takes more than one electron at once, but there the charge +2 lies 0.03 eV higher, so near that a negative U isn't shown. No negative state was found to be stable in the gap (though −3 misses by only 0.01 eV). At a charge of 0 the electron has a wide orbital made of the band's own states, so that electron's energy is counted from the conduction-band bottom, and moves with it from r²SCAN to HSE06.", "At a charge of +3, it has 1 S at 2.77 Å, 5 Se at 2.85 to 3.05 Å and 1 P at 3.29 Å. At a charge of +1, it has 6 Se at 2.64 to 3.17 Å and 1 S at 3.16 Å, and one P atom has moved 1.3 Å off its site. At a charge of 0, with one unpaired electron and 65% of the atoms' spin on two P, three Se and three Dy, it has 6 Se at 2.67 to 3.15 Å and 1 S at 3.11 Å, and one P atom has moved 1.4 Å off its site.", "At a charge of −3 it or the atoms near it can rearrange, but the best such structure that was found misses being stable by 0.01 eV where it comes nearest: it has 4 Se at 2.71 to 3.06 Å, 1 P at 2.72 Å and 1 S at 3.02 Å, and 3 Se atoms have moved 0.7 to 0.8 Å off their sites.", "These energies put the crystal 12 meV per atom above its competing phases of other formulas, which is within the functional's error, so it is taken as level with them, which narrows the chemical potentials' range or fixes them. From its element at 0 K, whatever else that would form, it costs 5.34 eV less.", "At a charge of +3 the defect can capture an electron from the conduction-band bottom, which frees 1.47 eV. The atoms then move, by 3.8 amu^½ Å in mass-weighted distance, and give 0.29 eV to phonons, so the emission peaks at 1.18 eV. Of that relaxation, 0.06 eV is the correction for the cell's size, mostly for the ions' polarisation beyond it. The motion and its forces are only those within the cell. By the forces that set off that motion, the phonons' mean energy is 18 meV, and so the Huang–Rhys factor is 17. That makes the band 0.17 eV wide at half its height in the cold, and 0.30 eV at 300 K. The two states' parabolas cross 1.2 eV up, which is the classical barrier to capture without light. Any error in HSE06's gap passes into these energies. This capture is at the level (+3/+2), 0.65 eV above the valence-band top and 1.47 eV below the conduction-band bottom. That isn't among the levels above, since the state at a charge of +2 misses being stable by 0.03 eV where it comes nearest. In that state, with one unpaired electron and 49% of the atoms' spin on one P, one Dy and one Se, it has 1 S at 2.75 Å, 5 Se at 2.84 to 2.99 Å and 1 P at 3.33 Å. Stiff modes rule the phonons' mean energy, so the Huang–Rhys factor is a lower bound. This isn't the light of a transition within Dy's own d or f shells, which wasn't calculated. In our tests in GaN, this method's emission peaks were 0.15 to 0.9 eV too low.", "At a charge of +1, −1 and −3 at least one starting structure didn't settle, or rearranged the whole cell, and is left out.", "These further numbers aren't settled. A state at a charge of −2 isn't counted, since a carrier is too loosely held for this method to be trusted on its energy. If it is counted, then by r²SCAN+rVV10's own states, at +3, +2, +1, 0, −1, −2 and −3, (0/−2) lies 0.11 eV below the conduction-band bottom. A carrier in a wide orbital is counted from its band edge there, and moves with it from r²SCAN to HSE06. The energy of an electron in a wide orbital depends on the cell. At its one k-point, the perfect crystal's lowest empty level lies 0.22 eV above the conduction-band bottom. At a charge of +2 the search for a trapped electron found one that is bound by 1.34 eV, but only 21% of it lies on its leading atom. The distortion that traps the electron costs 0.78 eV, so that its light would peak at 0.01 eV.", "These numbers aren't settled, and are only for information. With the Fermi level at the valence-band top, the formation energy came out at 9.64 eV at a charge of −3.", "With the Fermi level at the valence-band top, the formation energy is 5.69 eV at a charge of −1. By these runs that charge is never stable, and in a larger cell the defect may not keep it.", "The level (+1/0) is probably shallow, since nearly all of its depth is the correction for the cell's size. The size correction reaches 2.2 eV, so the energy at a charge of +3 is less sure. Each charge's spin was chosen at a k-point that splits degenerate levels, and in PBEsol unless another came close there, so a higher one may be the true one. Only its likeliest places were calculated, so a lower one may have been missed. Only the nearest neighbours are listed, so longer bonds may be left out."]}, "run_times": {"this_property": ["Our DFT code, r²SCAN single point (12 atoms, 36 k-points): 14 s on 4 vCPUs (Intel Xeon).", "Our DFT code, r²SCAN single point (12 atoms, 140 k-points): 19 s on 16 vCPUs (Intel Xeon).", "Our DFT code, r²SCAN single point with band energies, 2 runs (12 atoms, 36 k-points): 10 s (bands at 66 k-points) and 12 s (bands at 126 k-points) on 16 vCPUs (AMD EPYC).", "Our DFT code, r²SCAN single point with band energies, 2 runs (12 atoms): 24 s (36 k-points, bands at 15 k-points) and 33 s (60 k-points, bands at 4 k-points) on 4 vCPUs (Intel Xeon).", "Our DFT code, HSE06 single point with band energies (12 atoms, 36 k-points, bands at 5 k-points): 3.9 min on 16 vCPUs (AMD EPYC).", "Our DFT code, r²SCAN DFPT Γ-point phonons, permittivity and Born charges with their ground state (12 atoms, 48 k-points, 576-point k-mesh for the field's response in a reduced basis): 11 min on 16 vCPUs (AMD EPYC).", "pydefect, finite-size charge corrections, 31 runs: 2 to 8 s each on 4 vCPUs, summing to 2.0 min.", "Its runs, timed or not, include those on the perfect crystal, and any on an element, but not those behind its hull of competing phases."]}}